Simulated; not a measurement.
{"formula": "GaAlN2", "space_group": "P-4m2", "property": "lattice thermal conductivity", "of": {"temperature_K": 300}, "method": {"name": "the phonons' Boltzmann equation with three-phonon, four-phonon and isotope scattering, and wave-like tunnelling between branches, on forces from r²SCAN", "program": "The DFT code, phono3py 4.13 and FourPhonon 1.3, with our own scripts for the force constants", "known_error": "In our test of r²SCAN near 300 K on 44 crystals that are bonded in three dimensions, it lay typically 13% above single crystals' measured values and 50% above polycrystals', and one in ten was off by a factor of 2."}, "notes": ["Ga and Al are ordered here on sites with like surroundings, over which a real sample may mix them at random. The conductivity is the ordered model's. Scattering by disorder is left out, so the disordered alloy's may be several times lower, above all where it mixes unlike masses.", "The conductivity is a mean over directions, for the perfect lattice as it is at 0 K, whether or not that survives to this temperature.", "The force constants were fitted to the forces in 128 randomly displaced supercells, with Born charges found by perturbation theory with r²SCAN.", "The strongest bonds set the cubic forces' share, which says little of a loosely held atom.", "The carriers' medians are weighted by the heat that each mode carries, and that of the free path needn't be the product of the other two. These medians follow whichever modes still carry the heat, so more scattering can raise them.", "Branches are counted from the lowest at each wavevector.", "The phonons' mesh has 3,757 wavevectors, and a listed mode's share of the heat is that of all its equivalent wavevectors together. The modes nearest Γ also stand for the longer waves that the mesh misses, so their shares, and those of the lowest frequencies, depend on the mesh.", "The grains' walls are taken to scatter every phonon. The values by axis within one grain have the bulk crystal's tunnelling.", "Wavevectors q are in the reciprocal axes of the conventional cell.", "The remaining notes are on the crystal's structure and ground state.", "The gap in r²SCAN is typically 20 to 30% too narrow, by our tests."], "caution": "The crystal's structure or ground state is in some doubt; see the notes after the results.", "values": {"conductivity_W_per_m_K": 140, "conductivity_by_axis_W_per_m_K": {"a": 160, "b": 160, "c": 120}, "isotopically_pure_conductivity_W_per_m_K": 150, "conductivity_in_100_nm_grains_W_per_m_K": 46, "conductivity_by_axis_within_one_100_nm_grain_W_per_m_K": {"a": 55, "b": 55, "c": 29}, "frequency_below_which_heat_is_carried_in_100_nm_grains_cm-1": {"50%": 179, "90%": 347}, "percent_of_heat_by_the_lowest_three_branches_in_100_nm_grains": 66, "lattice_thermal_diffusivity_mm2_per_s": 58, "isochoric_heat_capacity_MJ_per_m3_K": 2.48, "heat_carriers": {"median_free_path_nm": 330, "median_speed_km_per_s": 5.1, "median_lifetime_ps": 65, "percent_of_heat_capacity_that_carries_half_the_heat": 2.1}, "frequency_below_which_heat_is_carried_cm-1": {"50%": 121, "90%": 291}, "percent_of_heat_by_frequency_cm-1": {"0 to 50": 10, "50 to 100": 28, "100 to 150": 28, "150 to 200": 14, "200 to 250": 4, "250 to 300": 6, "300 to 350": 7, "over 350": 3}, "percent_of_heat_by_branch": {"1": 32, "2": 26, "3": 25, "4": 11, "5": 4, "6": 1, "7 to 12": 1}, "modes_that_carry_the_most_heat": [{"branch": 3, "at": "q = (1/17, 0, 0)", "equivalent_wavevectors": 4, "frequency_cm-1": 58, "speed_km_per_s": 9.0, "lifetime_ps": 310, "percent_of_heat": 3.5}, {"branch": 3, "at": "q = (1/17, 0, 1/13)", "equivalent_wavevectors": 8, "frequency_cm-1": 82, "speed_km_per_s": 9.4, "lifetime_ps": 110, "percent_of_heat": 2.3}, {"branch": 3, "at": "q = (1/17, 1/17, 1/13)", "equivalent_wavevectors": 8, "frequency_cm-1": 93, "speed_km_per_s": 8.4, "lifetime_ps": 140, "percent_of_heat": 2.1}, {"branch": 3, "at": "q = (0, 0, 1/13)", "equivalent_wavevectors": 2, "frequency_cm-1": 46, "speed_km_per_s": 7.9, "lifetime_ps": 490, "percent_of_heat": 1.9}, {"branch": 3, "at": "q = (2/17, 1/17, 1/13)", "equivalent_wavevectors": 16, "frequency_cm-1": 132, "speed_km_per_s": 8.2, "lifetime_ps": 58, "percent_of_heat": 1.3}, {"branch": 1, "at": "q = (1/17, 0, 1/13)", "equivalent_wavevectors": 8, "frequency_cm-1": 37, "speed_km_per_s": 4.3, "lifetime_ps": 310, "percent_of_heat": 1.3}, {"branch": 2, "at": "q = (2/17, 1/17, 1/13)", "equivalent_wavevectors": 16, "frequency_cm-1": 81, "speed_km_per_s": 5.7, "lifetime_ps": 110, "percent_of_heat": 1.3}, {"branch": 3, "at": "q = (1/17, 1/17, 0)", "equivalent_wavevectors": 4, "frequency_cm-1": 70, "speed_km_per_s": 7.7, "lifetime_ps": 180, "percent_of_heat": 1.2}], "heat_capacity_weighted_anharmonic_linewidth_percent_of_frequency": 0.33, "cubic_forces_at_classical_thermal_displacements_percent_of_harmonic": 13, "four_phonon_percent_of_heat_carrying_phonons_scattering": 2, "tunnelling_percent_of_conductivity": 0}, "structure": {"cell": {"a": 3.139, "c": 4.423}, "sites": [["Ga", "1a", 0, 0, 0], ["Al", "1c", 0.5, 0.5, 0.5], ["N", "2g", 0, 0.5, 0.2609]], "relaxed_in": "r²SCAN", "starting_structure": "a calculated one from the Open Quantum Materials Database"}, "ground_state": {"method": "r²SCAN", "program": "dft", "energy_above_hull_meV_per_atom": 16, "magnetic_order": "none"}, "notes_on_the_results": {"notes": ["The conductivity would be 2% higher without four-phonon scattering, and 3% lower in the relaxation-time approximation.", "Our own correction for the longest sound waves, which phono3py's mesh samples poorly, gives 8% of the conductivity.", "By the fitted force constants, the lowest optical mode at Γ is 264 cm⁻¹, moving the atoms mostly perpendicular to c, with 47% of its kinetic energy on Al, 36% on Ga and 18% on N; and the lowest mode of the waves that double the cell, at R, is 146 cm⁻¹, moving the atoms mostly perpendicular to c, with 90% of its kinetic energy on Ga and 10% on N.", "A separate calculation of its harmonic spectrum, by frozen waves, found no imaginary mode at its own wavevectors.", "The remaining notes are on the crystal's structure and ground state.", "Another structure of this formula, one from the Materials Project in space group P3m1, lies 8 meV per atom below the crystal."]}, "run_times": {"this_property": ["Drawing of randomly displaced supercells: 1 s on 4 vCPUs (AMD EPYC).", "r²SCAN single point, 132 runs: from 5 s (16 atoms, 12 k-points) to 19 s (32 atoms, 24 k-points) on 4 vCPUs, summing to 20 min.", "r²SCAN DFPT permittivity and Born charges with their ground state (4 atoms, 192 k-points, further k-points of its own for the field's response): 10 s on 4 vCPUs (AMD EPYC).", "phono3py and FourPhonon, phonon Boltzmann transport with three-phonon scattering and randomly sampled four-phonon processes, after a fit of force constants to given forces (4 atoms, 3,757 three-phonon q-points): 2.5 min on 16 vCPUs (AMD EPYC).", "Together these used 2.0 vCPU-hours."]}}